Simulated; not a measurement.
{"formula": "ScVO4", "space_group": "Cmcm", "property": "Seebeck coefficient against doping and temperature", "of": {"carriers": "electrons"}, "method": {"name": "Boltzmann equation at a constant relaxation time, on HSE06's bands with spin–orbit coupling, as our own script fitted them to its levels and r²SCAN's", "program": "The DFT code and BoltzTraP2 26.3.1", "known_error": "In our only tests with gaps over 1 eV in r²SCAN, on three oxides and TiCoSb, whose gaps reach 2.2 eV, it fell short of all 14 measured coefficients, typically by a third."}, "notes": ["BoltzTraP2 interpolated the bands from 170 k-points that symmetry leaves distinct, and misses further points near the edges by about 1 meV.", "Each mass is that of one parabolic band with as many electrons and the same conductivity or Seebeck coefficient.", "The values without an axis are for grains of all orientations side by side.", "While one sign of carrier conducts, the coefficient depends on how the relaxation time changes with energy, and not on its length. The second set of values has scattering in proportion to the density of states, which in doped crystals missed measurements by more, nearly always falling short, and sometimes had the wrong sign.", "Doping only moves the Fermi level in the static crystal's bands, which is crude at 10²¹ per cm³. Phonon drag and polarons are left out, and whether the crystal can be so doped or so heated isn't calculated.", "The remaining notes are on the crystal's structure and ground state.", "In our tests on thirteen oxides of pentavalent V, the gap in r²SCAN was from 13% narrower than the measured one to 30% wider, and more often wider."], "caution": "Some of these results are doubtful; see the notes after them.", "structure": {"cell": {"a": 5.682, "b": 8.43, "c": 6.518}, "sites": [["Sc", "4a", 0, 0, 0], ["V", "4c", 0, 0.3599, 0.25], ["O", "8f", 0, 0.2449, 0.0433], ["O", "8g", 0.24, 0.9752, 0.25]], "relaxed_in": "r²SCAN", "starting_structure": "a calculated one from the Open Quantum Materials Database"}, "values": {"net_doping_per_cm3": [1e+18, 1e+19, 1e+20, 1e+21], "seebeck_coefficient_microvolt_per_K": {"300 K": [-518, -322, -143, -54], "600 K": [-621, -424, -235, -100], "900 K": [-691, -493, -300, -138]}, "seebeck_coefficient_with_scattering_by_density_of_states_microvolt_per_K": {"300 K": [-464, -270, -100, -5], "600 K": [-552, -355, -165, -21], "900 K": [-608, -411, -217, -50]}, "seebeck_coefficient_by_axis_microvolt_per_K": {"a": {"300 K": [-517, -321, -143, -47], "600 K": [-615, -418, -228, -86], "900 K": [-678, -481, -287, -121]}, "b": {"300 K": [-519, -323, -145, -63], "600 K": [-629, -432, -244, -114], "900 K": [-704, -506, -313, -151]}, "c": {"300 K": [-518, -322, -143, -58], "600 K": [-622, -425, -237, -107], "900 K": [-700, -502, -310, -153]}}, "conductivity_over_relaxation_time_1e18_per_ohm_m_s": {"300 K": [0.025, 0.24, 2.4, 19], "600 K": [0.022, 0.22, 2.2, 18], "900 K": [0.019, 0.19, 1.8, 15]}, "conductivity_over_relaxation_time_by_axis_1e18_per_ohm_m_s": {"a": {"300 K": [0.038, 0.37, 3.6, 28], "600 K": [0.034, 0.34, 3.3, 25], "900 K": [0.027, 0.27, 2.6, 20]}, "b": {"300 K": [0.023, 0.23, 2.2, 20], "600 K": [0.022, 0.22, 2.1, 19], "900 K": [0.019, 0.19, 1.9, 16]}, "c": {"300 K": [0.013, 0.13, 1.2, 10], "600 K": [0.012, 0.12, 1.1, 9.6], "900 K": [0.01, 0.1, 0.99, 8.3]}}, "fermi_level_above_the_conduction_band_bottom_eV": {"300 K": [-0.09, -0.03, 0.05, 0.24], "600 K": [-0.24, -0.12, 0.01, 0.22], "900 K": [-0.42, -0.24, -0.06, 0.17]}, "conductivity_mass_in_electron_masses": {"300 K": [1.1, 1.2, 1.2, 1.5], "600 K": [1.3, 1.3, 1.3, 1.6], "900 K": [1.5, 1.5, 1.5, 1.9]}, "seebeck_mass_in_electron_masses": {"300 K": [1.2, 1.2, 1.2, 1.8], "600 K": [1.3, 1.3, 1.4, 1.8], "900 K": [1.5, 1.5, 1.6, 1.8]}, "highest_power_factor_over_relaxation_time_1e10_W_per_m_K2_s": {"300 K": 5.8, "600 K": 18, "900 K": 28}, "doping_at_that_power_factor_per_cm3": {"300 K": 1e+21, "600 K": 9e+20, "900 K": 9e+20}, "seebeck_coefficient_at_that_power_factor_microvolt_per_K": {"300 K": -54, "600 K": -103, "900 K": -147}, "with_a_coefficient_of_at_least_100_microvolt_per_K": {"highest_power_factor_over_relaxation_time_1e10_W_per_m_K2_s": {"300 K": 4.9}, "doping_at_that_power_factor_per_cm3": {"300 K": 1e+20}, "seebeck_coefficient_at_that_power_factor_microvolt_per_K": {"300 K": -129}}, "gap_of_these_bands_eV": 4.63}, "ground_state": {"method": "r²SCAN", "program": "dft", "energy_above_hull_meV_per_atom": 13, "magnetic_order": "none"}, "notes_on_the_results": {"notes": ["The bands are r²SCAN's, corrected by a fit to HSE06's own levels at 42 k-points. Near the edges the fit misses a point that is left out of it by about 2 meV, on average.", "The bands have a gap of 4.63 eV, against a gap of 3.44 eV in r²SCAN with spin–orbit coupling.", "Within 0.3 eV of their bottom, the conduction bands have minima at Γ (one valley) and at the zone-boundary point k = (0, 1, 0) (one valley, 0.19 eV higher). Here k is in the reciprocal axes of the conventional cell. Valleys with a barrier of under 15 meV between them count as one.", "The highest power factor is sought among the dopings of 10¹⁷ to 10²¹ per cm³ that give the coefficient the carriers' own sign, and leave the Fermi level within 0.5 eV of the gap. At 300 K it is still rising at one of those limits. At 300 K its coefficient is under 100 μV/K in size, so the carriers' own conduction of heat would leave a poor thermoelectric.", "The remaining notes are on the crystal's structure and ground state.", "The crystal lies 13 meV per atom above another structure of this formula, a measured one (COD 4501809) in space group I4_1/amd."]}, "run_times": {"this_property": ["r²SCAN+SOC single point with band energies, 5 runs (12 atoms, 60 k-points): from 8 s (bands at 12 k-points) to 18 s (bands at 52 k-points) on 16 vCPUs, summing to 64 s.", "Gaussian-process model of a hybrid's correction to the bands, 3 runs: 2 to 3 s each on 4 vCPUs (AMD EPYC), summing to 7 s.", "HSE06+SOC single point with band energies, 2 runs (12 atoms, 36 k-points, light settings): 38 s (bands at 12 k-points) and 44 s (bands at 18 k-points) on 16 vCPUs (AMD EPYC).", "BoltzTraP2, band interpolation and Boltzmann transport (12 atoms, 14 bands, 170 irreducible k-points): 9 s on 4 vCPUs (AMD EPYC).", "BoltzTraP2, band interpolation and search for valleys (12 atoms, 14 bands, 170 irreducible k-points): 4 s on 4 vCPUs (AMD EPYC).", "Together these used 40 vCPU-minutes."]}}